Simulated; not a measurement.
{"formula": "LiMgPSe4", "space_group": "I-4", "property": "band gap", "method": {"name": "HSE06, without phonons or spin–orbit coupling, but for the values that name the coupling", "program": "dft", "known_error": "In our tests on 150 semiconductors to which it gave 1 to 4 eV, HSE06 missed the measured gap by 0.3 eV on average, and was up to about 1 eV too narrow in ionic ones."}, "notes": ["Coordinates of k are in the reciprocal axes of the conventional cell."], "structure": {"cell": {"a": 6.264, "c": 9.249}, "sites": [["Li", "2a", 0, 0, 0], ["Mg", "2b", 0, 0, 0.5], ["P", "2c", 0, 0.5, 0.25], ["Se", "8g", 0.2145, 0.2788, 0.1331]], "relaxed_in": "r²SCAN+rVV10", "starting_structure": "a calculated one from the Alexandria database"}, "values": {"band_gap_eV": 2.66, "gap_type": "indirect", "valence_top_at": "zone-boundary point k = (0.5, 0.5, 0)", "conduction_bottom_at": "zone-boundary point k = (0, 0, 1)", "least_direct_gap_eV": 3.01, "least_direct_gap_at": "zone-boundary point k = (0, 0, 1)", "band_gap_with_spin_orbit_eV": 2.65}, "ground_state": {"method": "r²SCAN+rVV10", "program": "dft", "energy_above_hull_meV_per_atom": 77, "band_gap_eV": 2.01, "magnetic_order": "none"}, "notes_on_the_results": {"notes": ["The gap with spin–orbit coupling is HSE06's, less the 0.01 eV that the coupling takes from the gap in r²SCAN on this structure."]}, "run_times": {"this_property": ["HSE06 single point with band energies (7 atoms, 4×4×4 k-mesh, bands at 1 k-point): 16 s on 16 vCPUs (Intel Xeon).", "r²SCAN single point, 2 runs (7 atoms): 7 s (4×4×4 k-mesh) and 14 s (6×6×6 k-mesh) on 4 vCPUs (Intel Xeon).", "r²SCAN single point with band energies, 2 runs (7 atoms, 4×4×4 k-mesh): 15 s (bands at 62 k-points) and 18 s (bands at 17 k-points) on 4 vCPUs (Intel Xeon).", "r²SCAN+SOC single point with band energies (7 atoms, 4×4×4 k-mesh, with a search for the band edges over many further k-points): 7 s on 16 vCPUs (AMD EPYC).", "Together these used 9.7 vCPU-minutes.", "Of these, the runs added for a study of the band edges with spin–orbit coupling (methods run: r²SCAN, r²SCAN+SOC) used 5.5 vCPU-minutes.", "A calculation may also rest on runs that weren't added for it."]}}